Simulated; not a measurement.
{"formula": "TiGeSe3", "space_group": "P-1", "property": "band gap and magnetic moments under pressure", "method": {"name": "r²SCAN+rVV10, from cells of slightly less and more volume with the shape and atoms relaxed, at 0 K", "program": "dft", "known_error": "In our tests of r²SCAN on nine mostly stiff crystals without moments, the gap's dE/d ln V was on average 1.0 eV from the measured one and its dE/dP 7 meV per GPa, though a soft crystal's error per GPa can be many times that, and those tests say nothing of a magnet's slopes."}, "notes": ["Its molecules, chains or layers are only weakly bound to one another, so the modulus, and any slope per GPa, is rough.", "The remaining notes are on the crystal's structure and ground state.", "r²SCAN+rVV10 can choose the wrong magnetic order, or give one to a crystal that really has none."], "caution": "Some of these results are doubtful; see the notes after them.", "structure": {"cell": {"a": 6.35, "b": 6.358, "c": 7.46, "alpha": 64.99, "beta": 89.96, "gamma": 60.91}, "sites": [["Ti", "2i", 0.1551, 0.1542, 0.4986], ["Ge", "2i", 0.4347, 0.6246, 0.3198], ["Se", "2i", 0.0494, 0.6684, 0.2477], ["Se", "2i", 0.2301, 0.6832, 0.7636], ["Se", "2i", 0.4176, 0.0331, 0.2474]], "relaxed_in": "r²SCAN+rVV10", "starting_structure": "a calculated one from the Alexandria database"}, "values": {"gap_slope_with_pressure_meV_per_GPa": -25.5, "gap_slope_with_log_volume_eV": 0.76, "least_direct_gap_slope_with_log_volume_eV": 0.36, "log_moment_slope_with_log_volume": 0.66, "hydrostatic_bulk_modulus_GPa": 29.8}, "ground_state": {"method": "r²SCAN+rVV10", "program": "dft", "energy_above_hull_meV_per_atom": 72, "band_gap_eV": 0.27, "magnetic_order": "antiferromagnetic", "kind_of_order_is_decided_in_this_method": false}, "notes_on_the_results": {"notes": ["With 1% less and more volume (steps of 0.01 in ln V), and the shape and atoms relaxed, in the same magnetic order, the pressure changes by +0.31 and −0.28 GPa, which is a bulk modulus of 29.8 GPa. Each 1% of volume changes a by 0.13%, b by 0.14% and c by 0.60%, and the angles too.", "The r²SCAN+rVV10 gap changes by −8 meV when squeezed and by +7 meV when stretched, so dE/d ln V is 0.76 eV and dE/dP is −25.5 meV per GPa.", "The least direct gap changes by −4 meV when squeezed and by +3 meV when stretched, so its dE/d ln V is 0.36 eV and its dE/dP is −12.2 meV per GPa.", "The integral of the spin density's size, which is 0.20 μB per atom, changes by −0.69% when squeezed and by +0.63% when stretched, so d ln m/d ln V is 0.66.", "A slope of under 1 eV in the volume is within the method's error, so even its sign is unsure.", "The remaining notes are on the crystal's structure and ground state.", "The crystal's relaxation began in space group R-3 with 10 atoms in the primitive cell, and didn't keep that symmetry.", "Another structure of this formula, one built by analogy with a form of TiGeS₃, in space group Pnma, lies 62 meV per atom below the crystal.", "The magnetic order is undecided, since the states that were compared may fill their orbitals differently.", "Calculated moments can open a gap as narrow as this crystal's in one that is really a metal, as r²SCAN's do in TaSe₂, though a real gap may also be wider."]}, "run_times": {"this_property": ["r²SCAN+rVV10 relaxation in a fixed cell, 9 runs (20 atoms, 90 k-points, spin-polarised): from 35 s (3 steps) to 3.2 min (5 steps) on 16 vCPUs, summing to 18 min.", "r²SCAN+rVV10 single point with band energies, 3 runs (20 atoms, 90 k-points, bands at 191 k-points, spin-polarised): 51 s to 2.1 min each on 16 vCPUs, summing to 5.0 min.", "Together these used 6.1 vCPU-hours."]}}